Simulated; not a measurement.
{"material": "Ba₀.₅Pb₀.₅TiO₃/YAl₀.₂₅In₀.₇₅O₃ on KTaO₃(001)", "family": "junctions of perovskite oxides", "design": {"substrate": "KTaO3", "face": "001", "first": "Ba0.5Pb0.5TiO3", "second": "YAl0.25In0.75O3"}, "junction": "Ba₀.₅Pb₀.₅TiO₃/YAl₀.₂₅In₀.₇₅O₃ on KTaO₃(001)", "structure": "perovskite", "substrate": "KTaO₃", "face": "(001)", "method": {"program": "dft", "version": "0.2.0 for most permittivities and relaxations of superlattices", "settings": "PAW at 520 eV. Each layer is relaxed in r²SCAN as a strained bulk crystal. Its band edges are those of a dielectric-dependent hybrid, which is PBE0 with its share of exact exchange set once to the inverse of the layer's electronic permittivity in r²SCAN. r²SCAN adds the shifts from a finer k-mesh and from spin–orbit coupling. The potentials at the atoms of an r²SCAN superlattice line up the two layers, whose middles are held while the interfaces relax, and the barriers are the mean of its two interfaces'."}, "check_against_measurements": {"summary": "The barrier for holes was compared with five measured junctions (Schafranek et al., 2011; Treske et al., 2015; Baniecki et al., 2017; Kim et al., 2019; Hoffmann et al., 2026), which are too few for a verdict. Two of the five are photoemission values that their authors think 0.3 and 0.4 eV too small, and two more junctions were left out since laboratories disagree. Its mean error was 0.58 eV in a value, more than the measured values' mean size of 0.34 eV, and 0.43 eV in a change between two junctions, which beats predicting no change (0.73 eV) only through one of the five. Two barriers calculated as 1.1 eV were measured as 0.16 and 0.30 eV, and one calculated as −0.54 eV as 0.15 eV. HSE06, which hadn't been chosen beforehand, did better on the same five, with 0.37 eV in a value and 0.16 eV in a change. The barrier for electrons did worse than predicting no change, with a mean error of 1.2 eV on six junctions, whose values were derived from valence offsets and gaps, or from tunnelling fits that their authors call underestimates (Kim et al., 2017 and 2019; Cho et al., 2021). Alloys and the gaps are unchecked.", "properties": {"barrier for holes": {"bar": "missed, with too few cases, an error in a change of 0.43 eV, against a bar of 0.35 and 0.73 for predicting no change, and an error in a value of 0.58 eV, against a bar of 0.17", "least_change_taken_as_resolved": "0.75 eV"}}, "failed": {"barrier for electrons": "an error in a change of 0.83 eV, against a bar of 0.13 and 0.27 for predicting no change"}}, "warnings": "An alloy is one small ordered cell, the interfaces are undoped, and the atoms don't vibrate. Whether a layer could be grown, or would relax its strain, separate or take another structure, is untested. Each bulk layer keeps a centre of inversion, so a ferroelectric is calculated unpolarised. The superlattice's free planes can polarise. In five junctions with a titanate, barring their moves in the plane changed the r²SCAN line-up by up to 0.05 eV. Relaxed in the DFT code's r²SCAN, eleven alloys' lattice constants lay from 0.1% below to 0.8% above the interpolated ones, so an alloy's strains can be out by that much. Two B cations in equal amounts are in rock-salt order, whose gap may be far from a random alloy's. The layers share an AO plane at one interface and a BO₂ plane at the other, and the barriers are the mean of the two. Those planes leave no charge even where the cations' valences differ, so any electron gas is left out.", "definitions": "The barrier for electrons is the second layer's conduction edge less the first's, and that for holes is the first's valence edge less the second's. Of the four methods, the last is the result, and the only one that the check against measurements speaks of. The substrate only sets the lattice in the plane. Strain is positive under tension, against a lattice that in an alloy is interpolated linearly between calculated ones.", "barriers_from_the_first_layer_into_the_second_eV": {"r²SCAN": {"electrons": 1.829, "holes": 0.062}, "HSE06": {"electrons": 1.615, "holes": 0.327}, "dielectric-dependent hybrid": {"electrons": 1.903, "holes": 0.748}, "that hybrid with spin–orbit coupling": {"electrons": 1.925, "holes": 0.756}}, "calculated_alignment": "straddling (type I)", "layers": [{"material": "Ba₀.₅Pb₀.₅TiO₃", "is_an_ordered_model_of_an_alloy": true, "strains_along_the_cell_vectors_in_the_plane_percent": [0.66, 0.66], "principal_strains_in_the_plane_percent": [0.66, 0.66], "strain_along_the_growth_percent": -0.48, "mean_bonds_A": {"Ti–O": 1.988}, "mean_B_O_B_angles_degrees": {"in the plane": 179.3, "across the plane": 180.0}, "electronic_permittivity_r2scan": 6.75, "share_of_exact_exchange": 0.148, "orbitals_of_the_edges_r2scan": {"valence": {"O 2p": 0.753, "Pb 6s": 0.246}, "conduction": {"Ti 3d": 0.998}}, "gap_eV": {"r²SCAN": 1.872, "HSE06": 2.68, "dielectric-dependent hybrid": 2.616, "that hybrid with spin–orbit coupling": 2.585}, "structure_before_relaxing_A": {"symbols": ["O", "O", "O", "O", "O", "O", "O", "O", "O", "O", "O", "O", "Ti", "Ti", "Ti", "Ti", "Ba", "Pb", "Ba", "Pb"], "cell": [[5.643, 0.0, 0.0], [0.0, 5.643, 0.0], [0.0, 0.0, 7.897766]], "positions": [[1.269675, 1.551825, -0.197421], [4.091175, 1.269675, 0.197421], [1.551825, 4.373325, -0.197421], [4.373325, 4.091175, 0.197421], [0.282183, 0.0, 1.974441], [2.539317, 2.8215, 1.974441], [1.269675, 1.551825, 4.146304], [4.091175, 1.269675, 3.751462], [1.551825, 4.373325, 4.146304], [4.373325, 4.091175, 3.751462], [-0.282183, 0.0, 5.923324], [3.103683, 2.8215, 5.923324], [0.0, 0.0, 0.0], [2.8215, 2.8215, 0.0], [0.0, 0.0, 3.948883], [2.8215, 2.8215, 3.948883], [2.8215, 0.0, 1.974441], [0.0, 2.8215, 1.974441], [2.8215, 0.0, 5.923324], [0.0, 2.8215, 5.923324]]}, "structure_after_relaxing_A": {"symbols": ["O", "O", "O", "O", "O", "O", "O", "O", "O", "O", "O", "O", "Ti", "Ti", "Ti", "Ti", "Ba", "Pb", "Ba", "Pb"], "cell": [[5.643, 0.0, 0.0], [0.0, 5.643, 0.0], [0.0, 0.0, 7.891159]], "positions": [[1.402617, 1.41888, 7.891025], [4.24038, 1.418882, 0.000203], [1.40262, 4.224118, 7.890957], [4.240383, 4.22412, 0.000134], [0.00021, -7e-05, 1.97279], [2.821174, 2.821549, 1.97279], [1.402617, 1.41888, 3.945714], [4.24038, 1.418882, 3.945377], [1.40262, 4.224118, 3.945782], [4.240383, 4.22412, 3.945445], [5.64279, 7e-05, 5.918369], [2.821826, 2.821451, 5.918369], [0.0, 0.0, 0.0], [2.8215, 2.8215, 0.0], [0.0, 0.0, 3.94558], [2.8215, 2.8215, 3.94558], [2.82151, -1.1e-05, 1.97279], [9.6e-05, 2.821532, 1.97279], [2.82149, 1.1e-05, 5.918369], [-9.6e-05, 2.821468, 5.918369]]}}, {"material": "YAl₀.₂₅In₀.₇₅O₃", "is_an_ordered_model_of_an_alloy": true, "strains_along_the_cell_vectors_in_the_plane_percent": [1.37, 1.37], "principal_strains_in_the_plane_percent": [1.37, 1.37], "strain_along_the_growth_percent": -0.56, "mean_bonds_A": {"In–O": 2.164, "Al–O": 1.971}, "mean_B_O_B_angles_degrees": {"in the plane": 141.3, "across the plane": 135.3}, "electronic_permittivity_r2scan": 4.15, "share_of_exact_exchange": 0.241, "orbitals_of_the_edges_r2scan": {"valence": {"O 2p": 0.931, "In 4d": 0.057, "Y 4d": 0.01}, "conduction": {"O 2s": 0.27, "O 2p": 0.139, "In 5s": 0.304, "Al 3s": 0.029, "Y 4s": 0.01, "Y 5s": 0.24, "Y 4d": 0.009}}, "gap_eV": {"r²SCAN": 3.762, "HSE06": 4.622, "dielectric-dependent hybrid": 5.267, "that hybrid with spin–orbit coupling": 5.266}, "structure_before_relaxing_A": {"symbols": ["O", "O", "O", "O", "O", "O", "O", "O", "O", "O", "O", "O", "In", "In", "In", "Al", "Y", "Y", "Y", "Y"], "cell": [[5.643, 0.0, 0.0], [0.0, 5.643, 0.0], [0.0, 0.0, 7.809207]], "positions": [[1.269675, 1.551825, -0.195228], [4.091175, 1.269675, 0.195228], [1.551825, 4.373325, -0.195228], [4.373325, 4.091175, 0.195228], [0.282153, 0.0, 1.952302], [2.539347, 2.8215, 1.952302], [1.269675, 1.551825, 4.099832], [4.091175, 1.269675, 3.709375], [1.551825, 4.373325, 4.099832], [4.373325, 4.091175, 3.709375], [-0.282153, 0.0, 5.856906], [3.103653, 2.8215, 5.856906], [0.0, 0.0, 0.0], [2.8215, 2.8215, 0.0], [0.0, 0.0, 3.904604], [2.8215, 2.8215, 3.904604], [2.8215, 0.0, 1.952302], [0.0, 2.8215, 1.952302], [2.8215, 0.0, 5.856906], [0.0, 2.8215, 5.856906]]}, "structure_after_relaxing_A": {"symbols": ["O", "O", "O", "O", "O", "O", "O", "O", "O", "O", "O", "O", "In", "In", "In", "Al", "Y", "Y", "Y", "Y"], "cell": [[5.643, 0.0, 0.0], [0.0, 5.643, 0.0], [-0.013633, 0.110588, 7.82922]], "positions": [[1.036583, 1.876318, 7.247456], [3.862204, 1.051081, 0.541656], [1.767163, 4.702506, 7.287565], [4.592784, 3.87727, 0.581765], [0.752316, 0.382599, 1.976203], [2.112894, 3.158898, 2.104274], [1.201175, 1.855517, 4.377728], [3.816597, 1.229897, 3.439139], [1.81277, 4.52369, 4.390082], [4.428192, 3.898071, 3.451493], [4.877051, -0.272011, 5.853017], [3.516473, 2.594689, 5.724947], [-0.0, 0.0, 0.0], [2.8215, 2.8215, 0.0], [-0.006817, 0.055294, 3.91461], [2.814683, 2.876794, 3.91461], [2.898491, -0.323279, 2.037887], [-0.07552, 2.543053, 2.041518], [2.730876, 0.433867, 5.791333], [0.061887, 3.210535, 5.787702]]}}], "superlattice": {"thicknesses_A": {"Ba₀.₅Pb₀.₅TiO₃": 21.7, "YAl₀.₂₅In₀.₇₅O₃": 25.4}, "atoms_held": [1, 3, 6, 8, 11, 14, 17, 20, 23, 26, 29, 31, 34, 36, 39, 42, 45, 48, 51, 53, 56, 59, 63, 66, 70, 73, 76, 79, 82, 85, 89, 92, 95, 98, 102, 105, 108, 111, 115, 118], "structure_before_relaxing_A": {"symbols": ["O", "O", "O", "O", "O", "O", "O", "O", "O", "O", "O", "O", "O", "O", "O", "O", "O", "O", "O", "O", "O", "O", "O", "O", "O", "O", "O", "O", "O", "O", "O", "O", "O", "Ti", "Ti", "Ti", "Ti", "Ti", "Ti", "Ti", "Ti", "Ti", "Ti", "Ti", "Ba", "Ba", "Ba", "Pb", "Pb", "Pb", "Ba", "Ba", "Pb", "Pb", "Pb", "O", "O", "O", "O", "O", "O", "O", "O", "O", "O", "O", "O", "O", "O", "O", "O", "O", "O", "O", "O", "O", "O", "O", "O", "O", "O", "O", "O", "O", "O", "O", "O", "O", "O", "O", "O", "O", "O", "O", "In", "In", "In", "In", "In", "In", "In", "In", "In", "In", "Al", "Al", "Al", "Y", "Y", "Y", "Y", "Y", "Y", "Y", "Y", "Y", "Y", "Y", "Y", "Y"], "cell": [[5.643, 0.0, 0.0], [0.0, 5.643, 0.0], [-0.044307, 0.359411, 47.145652]], "positions": [[1.35831, 1.778291, 47.145518], [1.402617, 1.41888, 7.891025], [1.402617, 1.41888, 15.782184], [4.24038, 1.418882, 7.891362], [4.24038, 1.418882, 15.782521], [1.358313, 4.583529, 47.14545], [1.40262, 4.224118, 7.890957], [1.40262, 4.224118, 15.782116], [4.240383, 4.22412, 7.891293], [4.240383, 4.22412, 15.782452], [0.00021, 5.64293, 1.97279], [0.00021, 5.64293, 9.863949], [0.00021, 5.64293, 17.755108], [2.821174, 2.821549, 1.97279], [2.821174, 2.821549, 9.863949], [2.821174, 2.821549, 17.755108], [1.402617, 1.41888, 3.945714], [1.402617, 1.41888, 11.836873], [1.402617, 1.41888, 19.728032], [4.24038, 1.418882, 3.945377], [4.24038, 1.418882, 11.836536], [4.24038, 1.418882, 19.727695], [1.40262, 4.224118, 3.945782], [1.40262, 4.224118, 11.836941], [1.40262, 4.224118, 19.7281], [4.240383, 4.22412, 3.945445], [4.240383, 4.22412, 11.836604], [4.240383, 4.22412, 19.727763], [-0.00021, 5.64307, 5.918369], [-0.00021, 5.64307, 13.809528], [2.821826, 2.821451, 5.918369], [2.821826, 2.821451, 13.809528], [2.821826, 2.821451, 21.700687], [-0.0, -0.0, -0.0], [-0.0, 5.643, 7.891159], [-0.0, 5.643, 15.782318], [2.8215, 2.8215, 7.891159], [2.8215, 2.8215, 15.782318], [-0.0, 5.643, 3.94558], [-0.0, 5.643, 11.836739], [-0.0, 5.643, 19.727898], [2.8215, 2.8215, 3.94558], [2.8215, 2.8215, 11.836739], [2.8215, 2.8215, 19.727898], [2.82151, 5.642989, 1.97279], [2.82151, 5.642989, 9.863949], [2.82151, 5.642989, 17.755108], [9.6e-05, 2.821532, 1.97279], [9.6e-05, 2.821532, 9.863949], [9.6e-05, 2.821532, 17.755108], [2.82149, 5.643011, 5.918369], [2.82149, 5.643011, 13.809528], [-9.6e-05, 2.821468, 5.918369], [-9.6e-05, 2.821468, 13.809528], [-9.6e-05, 2.821468, 21.700687], [1.046808, 1.793377, 23.076228], [1.033175, 1.903965, 30.905448], [1.019542, 2.014553, 38.734668], [3.858796, 1.078728, 24.199648], [3.845163, 1.189316, 32.028868], [3.83153, 1.299904, 39.858088], [3.862204, 1.051081, 0.541656], [1.777388, 4.619565, 23.116337], [1.763755, 4.730153, 30.945557], [1.750122, 4.840741, 38.774777], [4.589376, 3.904917, 24.239757], [4.575743, 4.015505, 32.068977], [4.56211, 4.126093, 39.898197], [4.592784, 3.87727, 0.581765], [0.748908, 0.410246, 25.634195], [0.735275, 0.520834, 33.463415], [0.721642, 0.631422, 41.292635], [2.109486, 3.186545, 25.762266], [2.095853, 3.297133, 33.591486], [2.08222, 3.407721, 41.420706], [1.197767, 1.883164, 28.03572], [1.184134, 1.993752, 35.86494], [1.170501, 2.10434, 43.69416], [3.813189, 1.257544, 27.097131], [3.799556, 1.368132, 34.926351], [3.785923, 1.47872, 42.755571], [1.809362, 4.551337, 28.048074], [1.795729, 4.661925, 35.877294], [1.782096, 4.772513, 43.706514], [4.424784, 3.925718, 27.109485], [4.411151, 4.036306, 34.938705], [4.397518, 4.146894, 42.767925], [4.887276, 5.288048, 21.681789], [4.873643, 5.398636, 29.511009], [4.86001, 5.509224, 37.340229], [4.846377, 5.619812, 45.169449], [3.513065, 2.622336, 29.382939], [3.499432, 2.732924, 37.212159], [3.485799, 2.843512, 45.041379], [-0.003408, 5.670647, 23.657992], [-0.017041, 5.781235, 31.487212], [-0.030674, 5.891823, 39.316432], [2.818092, 2.849147, 23.657992], [2.804459, 2.959735, 31.487212], [2.790826, 3.070323, 39.316432], [2.8215, 2.8215, -0.0], [-0.010225, 5.725941, 27.572602], [-0.023858, 5.836529, 35.401822], [-0.037491, 5.947117, 43.231042], [2.811275, 2.904441, 27.572602], [2.797642, 3.015029, 35.401822], [2.784009, 3.125617, 43.231042], [2.895083, 5.347368, 25.695879], [2.88145, 5.457956, 33.525099], [2.867817, 5.568544, 41.354319], [5.564072, 2.5707, 25.69951], [5.550439, 2.681288, 33.52873], [5.536806, 2.791876, 41.35795], [2.741101, 0.350926, 21.620105], [2.727468, 0.461514, 29.449325], [2.713835, 0.572102, 37.278545], [2.700202, 0.68269, 45.107765], [0.058479, 3.238182, 29.445694], [0.044846, 3.34877, 37.274914], [0.031213, 3.459358, 45.104134]]}, "structure_after_relaxing_A": {"symbols": ["O", "O", "O", "O", "O", "O", "O", "O", "O", "O", "O", "O", "O", "O", "O", "O", "O", "O", "O", "O", "O", "O", "O", "O", "O", "O", "O", "O", "O", "O", "O", "O", "O", "Ti", "Ti", "Ti", "Ti", "Ti", "Ti", "Ti", "Ti", "Ti", "Ti", "Ti", "Ba", "Ba", "Ba", "Pb", "Pb", "Pb", "Ba", "Ba", "Pb", "Pb", "Pb", "O", "O", "O", "O", "O", "O", "O", "O", "O", "O", "O", "O", "O", "O", "O", "O", "O", "O", "O", "O", "O", "O", "O", "O", "O", "O", "O", "O", "O", "O", "O", "O", "O", "O", "O", "O", "O", "O", "O", "In", "In", "In", "In", "In", "In", "In", "In", "In", "In", "Al", "Al", "Al", "Y", "Y", "Y", "Y", "Y", "Y", "Y", "Y", "Y", "Y", "Y", "Y", "Y"], "cell": [[5.643, 0.0, 0.0], [0.0, 5.643, 0.0], [-0.044307, 0.359411, 47.145652]], "positions": [[1.059444, 1.88772, 46.598184], [1.402617, 1.41888, 7.891025], [1.39681, 1.368339, 15.744929], [4.24038, 1.418882, 7.891362], [4.246622, 1.373932, 15.818363], [1.552909, 4.897877, 46.592389], [1.40262, 4.224118, 7.890957], [1.390716, 4.166492, 15.725978], [4.240383, 4.22412, 7.891293], [4.213727, 4.170241, 15.829628], [0.091704, 5.566335, 1.911973], [0.00021, 5.64293, 9.863949], [0.10717, 5.526019, 17.745019], [2.756246, 2.793118, 2.020852], [2.821174, 2.821549, 9.863949], [2.672191, 2.843175, 17.760226], [1.41616, 1.337017, 3.988912], [1.402617, 1.41888, 11.836873], [1.354937, 1.406967, 19.977293], [4.252318, 1.327699, 3.919788], [4.24038, 1.418882, 11.836536], [4.180062, 1.318747, 19.520529], [1.418037, 4.165076, 3.991959], [1.40262, 4.224118, 11.836941], [1.677867, 4.391127, 20.07226], [4.248804, 4.149859, 3.891339], [4.240383, 4.22412, 11.836604], [4.362652, 4.129454, 19.524453], [-0.024894, 5.554379, 5.915257], [-0.00021, 5.64307, 13.809528], [2.884386, 2.8151, 5.93415], [2.821826, 2.821451, 13.809528], [3.271039, 2.593397, 21.565035], [-0.097461, 0.026044, -0.100225], [0.0, 5.643, 7.891159], [-0.001776, 5.779197, 15.785448], [2.8215, 2.8215, 7.891159], [2.783908, 2.916321, 15.798292], [-0.013567, 5.765557, 3.940454], [0.0, 5.643, 11.836739], [-0.095891, 5.813337, 19.766237], [2.745161, 2.885292, 3.928168], [2.8215, 2.8215, 11.836739], [2.914469, 3.003657, 19.763042], [2.778978, 5.635425, 1.972021], [2.82151, 5.642989, 9.863949], [2.778835, 5.706721, 17.740484], [-0.119345, 2.984033, 2.076026], [9.6e-05, 2.821532, 9.863949], [-0.031637, 3.043215, 17.651451], [2.810968, 5.663219, 5.928673], [2.82149, 5.643011, 13.809528], [-0.090165, 2.960889, 5.959078], [-9.6e-05, 2.821468, 13.809528], [0.106698, 2.972997, 21.645175], [1.310706, 1.609401, 23.081026], [1.033175, 1.903965, 30.905448], [1.036019, 2.012982, 38.715801], [4.071533, 1.154834, 24.283274], [3.845163, 1.189316, 32.028868], [3.860807, 1.32937, 39.876556], [3.98816, 1.007712, -0.032034], [2.003994, 4.680674, 23.257673], [1.763755, 4.730153, 30.945557], [1.759367, 4.848348, 38.776534], [4.663156, 3.926556, 24.287698], [4.575743, 4.015505, 32.068977], [4.561285, 4.144017, 39.898884], [4.679288, 3.899334, 0.084501], [0.819532, 0.397919, 25.672942], [0.735275, 0.520834, 33.463415], [0.746967, 0.656622, 41.27194], [2.141477, 3.179743, 25.794909], [2.095853, 3.297133, 33.591486], [2.07559, 3.416688, 41.411178], [1.20177, 1.883489, 28.044869], [1.184134, 1.993752, 35.86494], [1.152457, 2.12737, 43.704174], [3.835898, 1.248495, 27.122746], [3.799556, 1.368132, 34.926351], [3.784633, 1.480289, 42.763286], [1.822214, 4.53612, 28.077865], [1.795729, 4.661925, 35.877294], [1.802037, 4.800746, 43.680155], [4.439583, 3.919778, 27.135936], [4.411151, 4.036306, 34.938705], [4.401904, 4.172691, 42.759901], [5.049631, 5.630941, 21.602764], [4.880322, 5.394656, 29.518792], [4.86001, 5.509224, 37.340229], [4.960084, 5.683765, 45.1512], [3.518276, 2.619065, 29.396368], [3.499432, 2.732924, 37.212159], [3.418291, 2.908766, 44.961057], [0.11009, 5.61417, 23.679978], [-0.017041, 5.781235, 31.487212], [-0.020976, 5.900968, 39.31071], [2.88066, 2.830873, 23.76068], [2.804459, 2.959735, 31.487212], [2.792558, 3.076503, 39.313575], [2.829512, 2.86685, -0.137547], [0.021238, 5.705306, 27.588893], [-0.023858, 5.836529, 35.401822], [-0.001641, 5.95012, 43.196147], [2.821182, 2.909192, 27.598374], [2.797642, 3.015029, 35.401822], [2.747388, 3.14814, 43.20541], [2.957528, 5.35368, 25.677973], [2.88145, 5.457956, 33.525099], [2.887078, 5.577806, 41.349519], [5.575897, 2.53375, 25.765385], [5.550439, 2.681288, 33.52873], [5.518725, 2.80051, 41.363209], [2.747495, 0.344888, 21.625625], [2.741606, 0.457244, 29.456543], [2.713835, 0.572102, 37.278545], [2.72443, 0.695113, 45.085808], [0.062424, 3.23597, 29.4588], [0.044846, 3.34877, 37.274914], [-0.011023, 3.462273, 45.163685]]}}, "run_times": ["r²SCAN relaxation of a strained layer in the DFT code, 4 runs (20 atoms): 21 to 128 s each on 16 vCPUs (AMD EPYC, Intel Xeon).", "r²SCAN bands and permittivity of a strained layer in the DFT code, 2 runs (20 atoms): 58 to 147 s each on 16 vCPUs (AMD EPYC, Intel Xeon).", "r²SCAN, HSE06, dielectric-dependent hybrid and spin–orbit levels of a strained layer in the DFT code, 2 runs (20 atoms): 194 to 263 s each on 16 vCPUs (Intel Xeon).", "r²SCAN relaxation of the superlattice (120 atoms): 626 s on 16 vCPUs (Intel Xeon)."]}